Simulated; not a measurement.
{"formula": "NH4NbO(C2O4)2·4H2O", "space_group": "P2_1/m", "property": "refractive index and optical absorption", "method": {"name": "r²SCAN+rVV10 by independent particles, moved to HSE06's gap, without excitons, local fields, phonons or spin–orbit coupling", "program": "dft", "known_error": "In our tests on three crystals of molecules or rare-gas atoms the refractive index was 6 to 9% too high, partly because their relaxed cells are denser than the measured ones."}, "notes": ["The onsets rest on HSE06's gap, which is too narrow in such crystals, and leave out excitons, which lower a real edge and so take back much of that error, or reverse it. In our two tests, that gap lay 0.3 and 0.4 eV above the measured edge of absorption.", "Coordinates of k are in the reciprocal axes of the conventional cell.", "The remaining notes are on the crystal's structure and ground state.", "In a wide-gap oxide of Ti, V, Nb, Ta, Mo or W, the gap in r²SCAN+rVV10 is typically 0 to 15% below the measured edge of absorption, by our tests."], "values": {"refractive_index_at_long_wavelengths": 1.66, "electronic_permittivity": 2.75, "refractive_index_at_589_nm": 1.68, "refractive_index_at_589_nm_by_polarisation": {"at 41° from a": 1.6, "at 30° from c": 1.64, "along b": 1.8}, "birefringence_at_long_wavelengths": 0.187, "birefringence_at_589_nm": 0.2, "abbe_number": 44, "onset_of_direct_absorption_at_1_per_μm_eV": 5.27, "onset_above_band_gap_eV": 0.08, "onset_of_direct_absorption_at_10_per_μm_eV": 6.12, "direct_absorption_at_589_nm_per_μm": 0, "efficiency_of_an_ideal_solar_cell_0.5_μm_thick_by_direct_absorption_percent": 0.0}, "structure": {"cell": {"a": 6.158, "b": 11.669, "c": 7.785, "beta": 100.98}, "sites": [["N", "2e", 0.0435, 0.25, 0.3588], ["H", "2e", 0.009, 0.25, 0.225], ["H", "2e", 0.9017, 0.25, 0.4095], ["H", "4f", 0.0682, 0.1808, 0.8869], ["H", "4f", 0.1357, 0.1785, 0.4035], ["H", "4f", 0.1728, 0.0333, 0.7214], ["H", "4f", 0.2187, -0.0037, 0.917], ["H", "4f", 0.4989, 0.6827, 0.9144], ["Nb", "2e", 0.6203, 0.25, 0.7764], ["C", "4f", 0.2768, 0.5366, 0.4019], ["C", "4f", 0.34, 0.0045, 0.232], ["O", "2e", 0.3447, 0.25, 0.6878], ["O", "2e", 0.5759, 0.25, 0.0442], ["O", "2e", 0.9897, 0.25, 0.9161], ["O", "4f", 0.1154, 0.0381, 0.83], ["O", "4f", 0.2386, 0.0331, 0.5105], ["O", "4f", 0.2727, 0.6459, 0.4152], ["O", "4f", 0.3605, 0.1066, 0.2039], ["O", "4f", 0.3686, 0.5784, 0.1289]], "relaxed_in": "r²SCAN+rVV10", "starting_structure": "a measured one from the Crystallography Open Database"}, "ground_state": {"method": "r²SCAN+rVV10", "program": "dft", "energy_above_hull_meV_per_atom": 43, "magnetic_order": "none"}, "notes_on_the_results": {"notes": ["Every transition is moved up by 1.30 eV, which makes the least direct gap 5.20 eV, as in HSE06. That is also its band gap, to within 0.02 eV.", "The transition across r²SCAN+rVV10's least direct gap, at the zone-boundary point k = (0.5, 0, −0.5), is forbidden or nearly so: its Kane energy 2|p|²/m is under 0.01 eV. The first transition at that point whose mean Kane energy is 1 eV or more lies 1.64 eV higher.", "Some polarisation reaches 1 per μm at 5.24 eV, and at 5.61 eV all of them do, a spread of 0.37 eV. The first polarisation lies at 44° from a and the last at 18° from c, 75° apart. In between, the strongest absorption falls back to 1.3 per μm, at 5.49 eV.", "Up to 12 eV, the mean ε₂, smoothed by 0.1 eV, has 5 peaks, of which the lowest in energy and the most prominent are 3.1 at 6.8 eV, 3.3 at 7.5 eV, 2.2 at 9.2 eV and 3.2 at 10.7 eV.", "The remaining notes are on the crystal's structure and ground state.", "Its volume ends 5% smaller than in the measured structure from which it began. The calculation leaves out thermal and zero-point expansion."]}, "run_times": {"this_property": ["HSE06 single point with band energies (62 atoms, 12 k-points, bands at 9 k-points): 36 s on 16 vCPUs (Intel Xeon).", "r²SCAN+rVV10 single point with independent-particle optics (62 atoms, 40 k-points, 274 bands, k·p interpolation between the k-points): 53 s on 16 vCPUs (Intel Xeon).", "r²SCAN+rVV10 single point with independent-particle optics (62 atoms, 40 k-points, 1 k-point for the optics, 100 empty bands): 32 s on 16 vCPUs (Intel Xeon).", "Together these used 32 vCPU-minutes."]}}